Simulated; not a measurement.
{"formula": "Y6CrGe2S14", "space_group": "P1", "property": "altermagnetism and spin splitting", "method": {"name": "r²SCAN", "program": "dft", "known_error": "Its classing of a given order agreed with a second analysis for all 137 antiferromagnets in our tests, so it is as sure as the calculated order and structure."}, "notes": ["The remaining notes are on the crystal's structure and ground state.", "r²SCAN can choose the wrong magnetic order, or give one to a crystal that really has none."], "caution": "The crystal's structure or ground state is in some doubt; see the notes after the results.", "structure": {"cell": {"a": 5.897, "b": 9.684, "c": 9.783, "alpha": 60.57, "beta": 89.49, "gamma": 89.98}, "sites": [["Y", "1a", 0, 0, 0], ["Y", "1a", 0.0007, 0.5028, 0.9211], ["Y", "1a", 0.492, 0.6438, 0.1419], ["Y", "1a", 0.4914, 0.7239, 0.5634], ["Y", "1a", 0.4941, 0.2177, 0.64], ["Y", "1a", 0.9953, 0.0859, 0.414], ["Cr", "1a", 0.8036, 0.865, 0.7743], ["Ge", "1a", 0.4229, 0.1938, 0.1124], ["Ge", "1a", 0.9138, 0.5305, 0.4463], ["S", "1a", 0.0387, 0.1076, 0.6816], ["S", "1a", 0.0411, 0.7663, 0.6316], ["S", "1a", 0.0559, 0.7067, 0.0396], ["S", "1a", 0.2629, 0.9568, 0.2553], ["S", "1a", 0.2636, 0.3434, 0.1999], ["S", "1a", 0.2673, 0.2852, 0.8769], ["S", "1a", 0.2864, 0.5266, 0.4508], ["S", "1a", 0.5565, 0.0167, 0.52], ["S", "1a", 0.5723, 0.9601, 0.923], ["S", "1a", 0.5731, 0.6222, 0.8788], ["S", "1a", 0.7563, 0.3838, 0.3554], ["S", "1a", 0.756, 0.7674, 0.3046], ["S", "1a", 0.7545, 0.4383, 0.6818], ["S", "1a", 0.7948, 0.1974, 0.1097]], "relaxed_in": "r²SCAN", "starting_structure": "a calculated one from the Materials Project"}, "values": {"is_altermagnet": false, "largest_spin_moment_within_a_sphere_μB": 3.28}, "ground_state": {"method": "r²SCAN", "program": "dft", "energy_above_hull_meV_per_atom": 16, "magnetic_order": "antiferromagnetic"}, "notes_on_the_results": {"notes": ["In the calculated order, spins are opposed in all of the Cr–Cr pairs at 5.90 Å. The real crystal's pattern can be another.", "It isn't an altermagnet, since a translation takes one spin's atoms to the other's, which makes the two spins' bands the same at every k-point. None of the orders that were searched is one.", "The remaining notes are on the crystal's structure and ground state.", "Without a U, the gap in r²SCAN of a compound with moments on an open d shell can be several times too narrow."]}}